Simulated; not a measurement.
{"formula": "Tb3Fe5O12", "space_group": "Ia-3d", "property": "relaxed structure and ground state", "method": {"name": "r²SCAN0", "program": "our DFT code", "in_general": "The crystal is relaxed with density functional theory in our DFT code, a plane-wave PAW code, using r²SCAN0, a hybrid of r²SCAN with a quarter of exact exchange, with spin. DFT starts from a learned potential's guess (PET-MAD or PET-OMat) where that lies near the starting structure, and from the starting structure too where the guess goes far. A few collinear magnetic orders are tried wherever a moment survives, and the relaxation keeps the starting symmetry unless such an order lowers it. All this is at 0 K, for perfectly ordered crystals, without zero-point energy, spin–orbit coupling, a Hubbard U or long-range dispersion forces. Here r²SCAN relaxes each crystal first and searches its magnetic orders. r²SCAN0 then relaxes it again on a coarser k-mesh, and its energy is corrected to the usual mesh by the change that r²SCAN shows between the two. In HSE06, where we tested it, that leaves an error of about 2 meV per atom in an insulator, and up to 20 in a metal. Where both functionals give a crystal no moments and a gap of over 0.15 eV, and r²SCAN shows that the coarser mesh displaces its structure, that is corrected in the same way.", "caveats": ["Holding 4f in the core can leave false steps in formation energy against La and Lu, which keep it in the valence. We haven't measured them in r²SCAN0. A frozen 4f shell overstates the lanthanides' contraction. In our r²SCAN tests against measured cells, insulators' volumes were typically 2% too large with Pr or Nd and 1 to 2% too small with Dy to Tm, against 0.5% too large with Y, La or Lu.", "Our PAW files hold the 4f electrons of Tb in the core, as those of a trivalent ion, so its 4f moments and levels are left out unless a method treats that shell by name."]}, "notes": ["Tb is calculated as trivalent, with its 4f electrons held in the core, so their moment and levels are left out. Its PAW file is pslibrary's, regenerated by Quantum ESPRESSO 7.5's atomic code with an added f projector that was set by agreement with VASP.", "Holding 4f in the core can leave false steps in formation energy against La and Lu, which keep it in the valence. We haven't measured them in r²SCAN0. A frozen 4f shell overstates the lanthanides' contraction. In our r²SCAN tests against measured cells, insulators' volumes were typically 2% too large with Pr or Nd and 1 to 2% too small with Dy to Tm, against 0.5% too large with Y, La or Lu."], "structure": {"cell": {"a": 12.35}, "sites": [["Tb", "24c", 0.125, 0, 0.25], ["Fe", "16a", 0, 0, 0], ["Fe", "24d", 0.375, 0, 0.25], ["O", "96h", 0.0274, 0.0562, 0.6504]], "relaxed_in": "r²SCAN0", "starting_structure": "a measured one from the Crystallography Open Database", "before_relaxation": {"space_group": "Ia-3d", "cell": {"a": 12.435}, "sites": [["Tb", "24c", 0.125, 0, 0.25], ["Fe", "16a", 0, 0, 0], ["Fe", "24d", 0.375, 0, 0.25], ["O", "96h", 0.0271, 0.0562, 0.6495]]}}, "values": {"volume_Å3_per_atom": 11.77, "density_g_per_cm3": 6.68, "formation_energy_eV_per_atom": -2.804, "band_gap_eV": 4.47, "least_direct_gap_eV": 4.61, "magnetic_order_without_4f_moments": "ferrimagnetic", "net_spin_moment_without_4f_moments_μB_per_formula_unit": 5.0, "largest_atomic_spin_moment_without_4f_moments_μB": 4.1}, "measured": ["Measured at an unlisted temperature: a = 12.435 Å (Izvestiya Akademii Nauk SSSR, Neorganicheskie Materialy 9, 809, 1973; COD 1525935). The relaxed volume is 2.0% smaller. In the measured cell, the relaxed fractional coordinates put every atom within 0.02 Å of its measured place."], "notes_on_the_results": {"notes": ["Relaxed Tb₃Fe₅O₁₂: space group Ia-3d, 80 atoms in the primitive cell, 11.77 Å³ per atom, 6.68 g/cm³", "Neighbours: Tb has 8 O (4 at 2.35 and 4 at 2.44 Å). Fe1 has 6 O at 2.01 Å [FeO₆ octahedron, angles 84 to 96°]. Fe2 has 4 O at 1.86 Å [FeO₄ tetrahedron, angles 99 to 115°]. O has 2 Fe at 1.86 and 2.01 Å (126° apart) and 2 Tb at 2.35 and 2.44 Å. The shortest Tb–Fe distance is 3.09 Å, Fe–Fe 3.45 Å and Tb–Tb 3.78 Å.", "Formation energy: −2.804 eV per atom, from hcp Tb (space group P6_3/mmc, with weak ferromagnetic 5d moments in r²SCAN0), ferromagnetic bcc Fe (space group Im-3m) and O₂ molecules.", "Magnetism: undecided, since a doubled cell would be over our limit of 80 atoms, and so no order that alternates from cell to cell was tried. The results here are for the lowest order that was found without doubling the cell, which is ferrimagnetic, with a net moment of 5.00 μB per formula unit (μ₀M = 0.247 T). That doubt is from r²SCAN's search. Spins are opposed in all of the Fe1–Fe2 pairs at 3.45 Å and in none of the Fe2–Fe2 pairs at 3.78 Å. The moments within atomic spheres, whose radii are about 0.4 of each atom's shortest bond and so grow with it, are Fe1 −4.10, Fe2 3.83, O 0.07 μB. Tb's 4f moment is left out, since its 4f electrons are held in the core. r²SCAN searched the magnetic orders from 78 collinear starts, and its best with opposed spins was then relaxed in r²SCAN0, as were parallel spins. In r²SCAN0 it lies 146 meV per Fe below them. In r²SCAN itself, the best order with opposed spins lies 280 meV per Fe below parallel spins.", "r²SCAN had relaxed the crystal to 11.85 Å³ per atom.", "Band gap (r²SCAN0): 4.47 eV, from the top of the valence bands at Γ in the majority spin to the bottom of the conduction bands at Γ in the other. The least direct gap within one spin is 4.61 eV, at Γ. On this structure r²SCAN's gap is 1.46 eV, and its least direct gap within one spin is 1.61 eV."]}, "run_times": {"this_calculation": ["The learned potential PET-OMat, first guess at the structure, which DFT may not use (80 atoms): 15 s on 4 vCPUs (AMD EPYC).", "Our DFT code, r²SCAN single point, 83 runs (80 atoms): from 9 s (3×3×3 k-mesh, light settings) to 3.8 min (3×3×3 k-mesh, spin-polarised, light settings) on 16 vCPUs, summing to 99 min.", "Our DFT code, r²SCAN single point, 2 runs (80 atoms, 2 k-points, spin-polarised): 35 to 41 s each on 4 vCPUs (AMD EPYC).", "Our DFT code, r²SCAN relaxation, 2 runs (80 atoms, 3×3×3 k-mesh, spin-polarised): 46 s (4 steps) and 48 s (5 steps) on 16 vCPUs.", "Our DFT code, r²SCAN0 single point, 5 runs (80 atoms, spin-polarised): from 6.0 min to 12 min (both of those: 2 k-points) on 32 vCPUs, summing to 45 min.", "Our DFT code, PBEsol+U single point, 2 runs (80 atoms, 2×2×2 k-mesh, spin-polarised): 43 to 48 s each on 16 vCPUs (Intel Xeon).", "Our DFT code, r²SCAN0 relaxation, 2 runs (80 atoms, 2 k-points, spin-polarised): 19 min (5 steps) and 25 min (4 steps) on 32 vCPUs (AMD EPYC).", "Our DFT code, r²SCAN single point with band energies, 3 runs (80 atoms, 4×4×4 k-mesh, spin-polarised): from 71 s to 92 s (both of those: bands at 8 k-points) on 16 vCPUs (Intel Xeon), summing to 4.1 min.", "Together these used 76 vCPU-hours."]}}